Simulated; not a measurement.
{"formula": "CaScB4", "space_group": "P6/mmm", "property": "relaxed structure and formation energy", "method": {"name": "r²SCAN", "program": "dft", "known_error": "On alloys and other crystals with few anions or none in our tests, it missed measured formation enthalpies by 0.05 eV per atom and volumes by 1.5% on average. Its competing phases and elements may have used any of our builds. Put on one zero, their energies agreed within 0.13 meV per atom in nine of ten, but about one magnetic run in fifty ended in another state."}, "notes": ["A learned potential took the relaxation's first steps, and DFT finished it. No distortion of lower symmetry was looked for, except any that an order of spins or orbitals brings, so the crystal may be unstable against one.", "The hull is built from a list of measured and predicted phases of these elements, in the same method. Most of those were relaxed by a learned potential and then loosely by DFT, which in a few left the potential's cell as it was.", "In our tests the cohesive energies of 22 transition metals missed by 0.4 eV per atom on average, and a compound carries its elements' errors in proportion.", "The states at the Fermi level are averaged over about 0.1 eV.", "Our list of phases has no other structure of this formula, so none was compared."], "values": {"formation_energy_eV_per_atom": -0.568, "energy_above_hull_meV_per_atom": 77, "cohesive_energy_eV_per_atom": 5.71, "band_gap_eV": 0.0, "states_at_fermi_level_per_eV_per_atom": 0.18, "unenhanced_sommerfeld_coefficient_mJ_per_K2_per_mol_of_atoms": 0.43, "density_g_per_cm3": 3.2, "volume_Å3_per_atom": 11.08, "magnetic_order": "none", "dimensions_of_bonding": 3, "is_polar": false, "nearest_neighbours_Å": {"B–B": 1.84, "Sc–B": 2.52, "Ca–B": 2.76}, "neighbours": {"Ca": "12 B at 2.76 Å and 6 Ca at 3.19 Å", "Sc": "12 B at 2.52 Å and 6 Sc at 3.19 Å", "B": "3 B at 1.84 Å, 3 Sc at 2.52 Å and 3 Ca at 2.76 Å"}, "shortest_distances_of_other_pairs_Å": {"Ca–Sc": 3.78}, "lowest_mixture_of_other_formulas": [{"formula": "ScB2", "space_group": "P6/mmm", "share_of_atoms": 0.5, "formation_energy_eV_per_atom": -0.903, "structure_is_from": "the Materials Project"}, {"formula": "CaB4", "space_group": "P4/mbm", "share_of_atoms": 0.417, "formation_energy_eV_per_atom": -0.466, "structure_is_from": "the Materials Project"}, {"formula": "Ca", "share_of_atoms": 0.083}], "energy_above_that_mixture_meV_per_atom": 77}, "structure": {"cell": {"a": 3.188, "c": 7.55}, "sites": [["Ca", "1a", 0, 0, 0], ["Sc", "1b", 0, 0, 0.5], ["B", "4h", "1/3", "2/3", 0.2724]], "relaxed_in": "r²SCAN", "before_relaxation": {"source": "a calculated one from the Open Quantum Materials Database", "space_group": "P6/mmm", "cell": {"a": 3.186, "c": 7.531}, "sites": [["Ca", "1a", 0, 0, 0], ["Sc", "1b", 0, 0, 0.5], ["B", "4h", "1/3", "2/3", 0.2717]]}}, "notes_on_the_results": {"notes": ["The formation energy is relative to fcc Ca, hcp Sc (ferromagnetic in r²SCAN, unlike the real metal; the moments lower that metal by about 40 meV per Sc atom) and α-rhombohedral B.", "No moments survive from a start with parallel spins."]}, "run_times": {"relaxation_and_ground_state": ["The learned potential PET-MAD, first guess at the structure, which DFT may not use (6 atoms): 9 s on 4 vCPUs (Intel Xeon).", "r²SCAN single point, 4 runs (6 atoms): from 4 s (605 k-points, light settings) to 8 s (1,792 k-points) on 4 vCPUs (Intel Xeon), summing to 25 s.", "r²SCAN relaxation (6 atoms, 720 k-points, 8 steps): 13 s on 4 vCPUs (Intel Xeon).", "r²SCAN single point with band energies (6 atoms, 864 k-points, bands at 260 k-points): 13 s on 4 vCPUs (Intel Xeon).", "Together these used 4.0 vCPU-minutes."]}}